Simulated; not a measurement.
{"formula": "Fe3Si", "space_group": "Fm-3m", "property": "magnetic ground state among collinear orders", "method": {"name": "r²SCAN", "program": "dft", "known_error": "On metals of V to Ni other than oxides and halides in our tests, it told rightly whether a magnet has a net moment or is an antiferromagnet in 82 of 96, made strong magnets' net moments 14% too large on average, and gave moments to 13 of 22 that have no magnetic order. Its competing phases and elements may have used any of our builds. Put on one zero, their energies agreed within 0.13 meV per atom in nine of ten, but about one magnetic run in fifty ended in another state."}, "notes": ["The moments are spins alone, and a site's is that within a sphere whose radius is about 0.4 of its atom's shortest bond.", "A label such as Fe1 counts that element's sites, in the structure's order.", "Moments that are too large can reverse the polarisation's sign, as they do in iron.", "A real form can lie above another if it is made at high pressure or temperature. DFT can also misrank two forms, as r²SCAN puts rutile above anatase, and hcp Co above bcc.", "r²SCAN puts the magnetic metals Cr, Fe and Co too low in energy beside many of their compounds, so one that has been made can seem unstable, most of all where that element is among its competing phases.", "In our tests r²SCAN made most magnetic metals' net moments too large, a few by over half. A weak moment can be several times too large, and even a large one may not be real."], "caution": "Some of these results are doubtful; see the notes after them.", "values": {"magnetic_order": "ferromagnetic", "kind_of_order_is_decided_in_this_method": true, "net_moment_μB_per_formula_unit": 6.55, "magnetisation_T": 1.72, "site_moments_μB": {"Fe1": 2.65, "Fe2": 2.14, "Si": -0.09}, "spin_polarisation_at_fermi_level_percent": -40, "list_of_orders": [{"order": "parallel spins", "energy_meV_per_magnetic_atom": 0}, {"order": "spins opposed in 1/4 of the Fe1–Fe2 pairs at 2.43 Å and 1/3 of the Fe2–Fe2 pairs at 2.81 Å", "energy_meV_per_magnetic_atom": 80}, {"order": "spins opposed in 1/4 of the Fe1–Fe2 pairs at 2.43 Å and half of the Fe2–Fe2 pairs at 2.81 Å", "energy_meV_per_magnetic_atom": 86}, {"order": "spins opposed in all of the Fe1–Fe2 pairs at 2.43 Å and none of the Fe2–Fe2 pairs at 2.81 Å (1.7 to 2.0 μB on Fe)", "energy_meV_per_magnetic_atom": 414}]}, "measured": ["The measured magnetic order is ferromagnetic, at 300 K, by magnetometry, on a polycrystal (Wang et al., arXiv:2405.01800, 2024).", "The measured net moment is about 4.8 μB per formula unit (quoted by Ležaić et al., arXiv:1012.3463, 2010).", "The measured ordered moment of its Fe atoms is 2.2 μB, the larger of two, with eight Fe neighbours (quoted by Karel et al., Physical Review B, 2015).", "A real order can be non-collinear, or repeat over a longer distance than any of the few arrangements that are calculated.", "A measured moment includes the orbital part, which a calculation without spin–orbit coupling leaves out.", "An ordered moment that is measured by neutrons includes the orbital part, and in an antiferromagnet is lowered by zero-point fluctuations of the spins, while a calculated one is the spin within a sphere.", "Measured: saturation magnetisation 1.24 T.", "Measured: saturation moment per atom 1.21 μB (D0_3 (AlFe3 type), 6.5 K).", "Measured: saturation moment per atom 1.15 μB (D0_3, polycrystal, 300 K, MPMS magnetometry).", "Measured: saturation moment per atom 1.2 μB (DO3, extrapolated to 0 K)."], "structure": {"cell": {"a": 5.621}, "sites": [["Fe", "4a", 0, 0, 0], ["Fe", "8c", 0.25, 0.25, 0.25], ["Si", "4b", 0.5, 0.5, 0.5]], "relaxed_in": "r²SCAN", "starting_structure": "a calculated one from the Open Quantum Materials Database"}, "ground_state": {"method": "r²SCAN", "program": "dft", "energy_above_hull_meV_per_atom": 15}, "notes_on_the_results": {"notes": ["By their coarse meshes of k-points, the list's energies can be several meV off.", "The polarisation is averaged over about 0.1 eV, and is negative since it favours the minority spin.", "The crystal's relaxation began in space group I4/mmm with 4 atoms in the primitive cell, and ended within 0.03 Å of the higher symmetry of space group Fm-3m.", "The crystal lies 15 meV per atom above another structure of this formula, one from our own calculations in space group Pm-3n.", "This is the lowest state found from 14 collinear starts. The list's distances and energies, per Fe, are from rougher runs with fewer k-points, on the structure relaxed from parallel spins. With the two compared states relaxed and with the full k-points, the best other state of short period (spins opposed in 1/4 of the Fe1–Fe2 pairs at 2.43 Å and half of Fe2–Fe2 at 2.81 Å) lies 80 meV per Fe higher. An order that turns over less often, as with two layers up and two down, or unevenly, as with one spin in four, lies closer to parallel spins, at +60 meV per Fe with the full k-points, but isn't counted as the best other state. The list leaves out further states, from +154 up."]}}